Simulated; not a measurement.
{"title": "On HfF₄(-111), one Hf atom takes 1 C₂H₅ in exchange for the surface's halide", "sort": "ligand exchange", "process": "A model of a step in thermal atomic layer etching. Materials and reagents are varied systematically, so this pair needn't be a known or workable etch.", "surface": "HfF₄(-111). The reacting atom is one of the top Hf atoms, chosen for its low coordination. It starts with 6 F as neighbours, of which 2 F are terminal.", "notation": "Each energy is that of its equation's right side less the left, so it's negative where energy is released. What isn't in square brackets is a gas.", "series": [{"series": "On fluorides and fluorinated surfaces, a metal atom takes 1 C₂H₅ in exchange for the surface's halide", "what_changes": "the surface", "here": "HfF₄(-111)"}, {"series": "On surfaces of HfF₄, a metal atom takes 1 C₂H₅ in exchange for the surface's halide", "what_changes": "the face or the site", "here": "HfF₄(-111)"}, {"series": "On HfF₄(-111), one Hf atom takes 1 of an anionic ligand in exchange for the surface's halide", "what_changes": "the ligand", "here": "C₂H₅"}, {"series": "On HfF₄(-111), one Hf atom takes one C₂H₅ after another", "what_changes": "their number", "here": 1}], "method": {"slab": "The slab was cut from the crystal, at r²SCAN+rVV10's lattice, as a stoichiometric and nonpolar one whose ending the learned potential PET-MAD chose. Both its sides were relaxed in r²SCAN+rVV10 before its lowest atoms were held. For this record DFT relaxed all but the 69 held atoms of the slab's 195 (Hf₃₉F₁₅₆), in a periodic cell of 12.51 by 15.25 Å at 111° (1.78 nm²) that is 35 Å high.", "dft": "Plane-wave PAW DFT in our DFT code, with a cutoff of 570 eV (around which the plane waves fade out), the Γ point alone, Gaussian smearing of 0.02 eV and a dipole correction. Each gas is one molecule in a box, at the same cutoff. Structures were converged on r²SCAN+rVV10's own forces, to 0.03 eV/Å unless a doubt says otherwise, by our optimiser, in which a learned potential only chooses the next point. Each energy is then a single point with a search for lower electronic states, magnetic ones included. The values in HSE06-D3(BJ), rev-vdW-DF2, RPBE and ωB97M-V are such single points on r²SCAN+rVV10's structures, and not those methods' own minima or saddles. RPBE has no dispersion term, so can put a state that dispersion binds, as it does a large adsorbed molecule, far too high. The values on a finer k-mesh are single points on the same structures.", "search": "Each changed surface was searched with the potential PET-MAD-S 1.6, learned from r²SCAN without spin, with D3(BJ) added, in 144 to 480 relaxations from random starts, short hot dynamics, ligands placed anew and hops of anions. Only forms in which every ligand is whole and bonded to the reacting atom, and no other metal atom has moved by over 1.6 Å, were counted. Those counts include a deeper search, from new starts and with more moves of anions, for the surface without its Hf atom and 4 F. The vacancy was also searched without the limit on moves, which gained 0.1 eV at most. Molecules' shapes and spins were searched with the learned potential OrbMol-v2. DFT relaxed the lowest one or few of each, and its own lowest is given. A lower form may exist.", "crystal": "The bulk crystal is HfF₄ in the space group C2/c, relaxed in r²SCAN+rVV10, with a 3×3×4 mesh of k-points."}, "known_errors": ["This sort missed our check against the temperatures at which chlorosilanes and TiCl₄ begin to etch fluoride powders, which tests only an order. Over 17 cases, the energy of an atom's whole removal from one flat face in r²SCAN+rVV10 put 28 of 38 like pairs (74%) in the measured order, where the mark was 75% and chance gives 50%. Those cases rest on seven slabs, and no other ligand or sort of surface was tested.", "A search with twice the effort and another seed led DFT to a form of one of the changed surfaces over 0.1 eV lower in 11 of 46 repeated cases (by up to 1.33 eV). Those repeats were made without any deeper search. On halides, slabs with 1.5 to 2.1 times the atoms changed 12 cases' energies by 0.076 eV on average (2.1% of their mean size), and by at most 0.22. VASP, on the same structures and where it found the same total moments, changed 26 cases' energies by 0.035 eV on average (1.3% of their mean size), and by at most 0.18. A finer k-mesh changed 24 cases' energies by 0.007 eV on average (0.2% of their mean size), and by at most 0.08.", "With two or more ligands on the atom, one search alone can miss a far lower form. ", "Molecules and crystals passed our check of the changes between like cases, against measured or tabulated enthalpies, which include the vibrations that these energies lack. r²SCAN+rVV10's mean errors, with their shares of the enthalpies' mean size, were 0.17 eV (5%) for 19 sublimations of halides, 0.10 eV (9%) for 13 gaseous dimers and adducts, 0.31 eV (33%) for 9 gas reactions that each exchange two to four F for Cl (half of it from InF₃ alone) and 0.33 eV (35%) for 4 reactions that form gaseous acetylacetonates. In the first two groups its values mostly lie above the enthalpies. On r²SCAN+rVV10's structures the four shares were 4, 8, 50 and 52% in HSE06-D3(BJ); 11, 10, 39 and 46% in rev-vdW-DF2; 43, 42, 41 and 53% in RPBE; 4, 5, 35 and 24% in ωB97M-V.", "Energies are electronic ones, extrapolated to no smearing, with no zero-point, thermal or entropy terms and no spin–orbit coupling. They hold for this slab and coverage, and the slab's size wasn't varied for this case.", "These are differences between minima. No barrier was calculated, nor any decomposition of the ligands, and each gas is the one written molecule, though some would condense or form larger ones."], "values": [{"quantity": "energy to take up the last ligand from its acid", "definition": "[the starting surface] + C₂H₆ → [the surface with 1 C₂H₅ on its Hf atom and 1 F fewer] + HF", "eV": {"r²SCAN+rVV10": 2.36, "HSE06-D3(BJ)": 2.23, "rev-vdW-DF2": 2.35, "RPBE": 2.76, "ωB97M-V": 2.27, "r²SCAN+rVV10 on a finer k-mesh": 2.36}, "agreement": "The 4 methods with dispersion agree on the sign, and span 0.13 eV, or 6% of r²SCAN+rVV10's value. RPBE, without dispersion, has the same sign as r²SCAN+rVV10."}, {"quantity": "energy for the atom to leave with its ligands", "definition": "[the surface with 1 C₂H₅ on its Hf atom and 1 F fewer] → [the surface without its Hf atom and 4 F] + HfF₃(C₂H₅)", "eV": {"r²SCAN+rVV10": 2.95, "HSE06-D3(BJ)": 2.8, "rev-vdW-DF2": 2.27, "RPBE": 0.71, "ωB97M-V": 2.98, "r²SCAN+rVV10 on a finer k-mesh": 2.95}, "agreement": "The 4 methods with dispersion agree on the sign, and span 0.71 eV, or 24% of r²SCAN+rVV10's value. RPBE, without dispersion, has the same sign as r²SCAN+rVV10."}, {"quantity": "energy for the atom to leave as its plain halide", "definition": "[the starting surface] → [the surface without its Hf atom and 4 F] + HfF₄", "eV": {"r²SCAN+rVV10": 2.96, "HSE06-D3(BJ)": 2.79, "rev-vdW-DF2": 2.35, "RPBE": 1.16, "ωB97M-V": 2.95, "r²SCAN+rVV10 on a finer k-mesh": 2.96}, "agreement": "The 4 methods with dispersion agree on the sign, and span 0.61 eV, or 21% of r²SCAN+rVV10's value. RPBE, without dispersion, has the same sign as r²SCAN+rVV10."}, {"quantity": "energy of the whole removal from this site", "definition": "[the starting surface] + C₂H₆ → [the surface without its Hf atom and 4 F] + HfF₃(C₂H₅) + HF", "eV": {"r²SCAN+rVV10": 5.31, "HSE06-D3(BJ)": 5.03, "rev-vdW-DF2": 4.62, "RPBE": 3.47, "ωB97M-V": 5.25, "r²SCAN+rVV10 on a finer k-mesh": 5.31}, "agreement": "The 4 methods with dispersion agree on the sign, and span 0.69 eV, or 13% of r²SCAN+rVV10's value. RPBE, without dispersion, has the same sign as r²SCAN+rVV10."}, {"quantity": "energy of the whole removal from the bulk crystal", "definition": "[one Hf atom's share of the bulk crystal] + C₂H₆ → HfF₃(C₂H₅) + HF", "eV": {"r²SCAN+rVV10": 5.07, "HSE06-D3(BJ)": 4.61, "rev-vdW-DF2": 4.25, "RPBE": 2.8, "ωB97M-V": 5.07}, "agreement": "The 4 methods with dispersion agree on the sign, and span 0.82 eV, or 16% of r²SCAN+rVV10's value. RPBE, without dispersion, has the same sign as r²SCAN+rVV10."}, {"quantity": "energy to take up the last ligand from another reagent", "definition": "[the starting surface] + Zn(C₂H₅)₂ → [the surface with 1 C₂H₅ on its Hf atom and 1 F fewer] + ZnF(C₂H₅)", "eV": {"r²SCAN+rVV10": 1.04, "HSE06-D3(BJ)": 1.01, "rev-vdW-DF2": 1.08, "RPBE": 1.48, "ωB97M-V": 1.01, "r²SCAN+rVV10 on a finer k-mesh": 1.04}, "agreement": "The 4 methods with dispersion agree on the sign, and span 0.07 eV, or 7% of r²SCAN+rVV10's value. RPBE, without dispersion, has the same sign as r²SCAN+rVV10."}, {"quantity": "energy of the whole removal from this site by that reagent", "definition": "[the starting surface] + Zn(C₂H₅)₂ → [the surface without its Hf atom and 4 F] + HfF₃(C₂H₅) + ZnF(C₂H₅)", "eV": {"r²SCAN+rVV10": 3.99, "HSE06-D3(BJ)": 3.81, "rev-vdW-DF2": 3.35, "RPBE": 2.19, "ωB97M-V": 3.99, "r²SCAN+rVV10 on a finer k-mesh": 3.99}, "agreement": "The 4 methods with dispersion agree on the sign, and span 0.64 eV, or 16% of r²SCAN+rVV10's value. RPBE, without dispersion, has the same sign as r²SCAN+rVV10."}], "notes": ["In the search for the surface with 1 C₂H₅ on its Hf atom and 1 F fewer, the learned potential met a form 1.03 eV below its own lowest, in which a ligand broke up or bonded to another atom than a metal's, and which DFT didn't calculate. That potential is unreliable where electrons pass to such a metal: it put a hydride on ZrF₄ 2.2 eV lower with its H moved to an F, which in r²SCAN+rVV10 is 2.7 eV higher."], "states": {"about": "All of these are r²SCAN+rVV10's, unless a key names another method. An atom's number is its place in the cell, and a bonded neighbour is any atom within about 1.3 times the sum of the covalent radii. A slab's gap and edges are those of the whole thin slab at its k-points, surface states and underside included, so they aren't the material's own. Where a molecule has no bound empty level, its LUMO is a state of its box. The dipole is the whole cell's, and is positive where its positive end is on top. Numbers differ from state to state. Positions are those of the reacting atom, its ligands and their bonded neighbours, or of the atoms around a vacancy, with the vacuum along +z.", "each": [{"state": "the starting surface", "formula": "Hf₃₉F₁₅₆", "bonded_neighbours_Å": {"Hf13": "F174 1.88, F175 1.88, F153 2.07, F76 2.08, F77 2.09, F82 2.13"}, "bonds_that_tie_it_to_the_surface_Å": {"Hf13": [2.07, 2.08, 2.09, 2.13]}, "bader_charges_e": {"Hf13": 2.89}, "gap_eV": {"r²SCAN+rVV10": 6.02, "HSE06-D3(BJ)": 7.61}, "band_edges_from_the_vacuum_eV": {"r²SCAN+rVV10": {"highest_filled": -10.51, "lowest_empty": -4.49}, "HSE06-D3(BJ)": {"highest_filled": -11.7, "lowest_empty": -4.09}}, "dipole_e_Å": -0.11, "positions_Å": "Hf13 6.33 10.29 19.48; F76 5.63 12.05 18.63; F77 7.32 10.35 17.64; F82 4.81 9.64 18.13; F153 6.89 8.31 19.21; F174 7.81 11.00 20.38; F175 5.08 10.06 20.86"}, {"state": "the surface with 1 C₂H₅ on its Hf atom and 1 F fewer", "formula": "Hf₃₉C₂H₅F₁₅₅", "other_starts_relaxed_by_dft_lie_higher_by_eV": [0.02, 0.13, 0.7], "bonded_neighbours_Å": {"Hf13": "F174 1.88, F153 2.07, F76 2.08, F77 2.09, F82 2.21, C195 2.17"}, "bonds_that_tie_it_to_the_surface_Å": {"Hf13": [2.07, 2.08, 2.09, 2.21]}, "ligands'_bonds_to_metal_atoms_Å": ["C₂H₅: C195–Hf13 2.17"], "rise_from_its_starting_place_Å": 0.02, "bader_charges_e": {"Hf13": 2.75, "C195": -0.51, "sum over the ligands": -0.48}, "gap_eV": {"r²SCAN+rVV10": 2.73, "HSE06-D3(BJ)": 3.8}, "band_edges_from_the_vacuum_eV": {"r²SCAN+rVV10": {"highest_filled": -7.05, "lowest_empty": -4.32}, "HSE06-D3(BJ)": {"highest_filled": -7.72, "lowest_empty": -3.92}}, "dipole_e_Å": 0.06, "positions_Å": "Hf13 6.37 10.30 19.50; F76 5.64 12.06 18.65; F77 7.33 10.35 17.64; F82 4.81 9.70 18.07; F153 6.91 8.33 19.21; F174 5.17 10.04 20.92; C195 8.04 11.22 20.55; C196 9.00 12.18 19.84; H197 8.60 10.39 21.02; H198 7.56 11.74 21.40; H199 8.44 12.97 19.34; H200 9.59 11.64 19.11; H201 9.68 12.67 20.54"}, {"state": "C₂H₆", "formula": "C₂H₆", "bonded_neighbours_Å": {"H1": "C2 1.09"}, "bader_charges_e": {"H1": -0.02, "C2": 0.06}}, {"state": "HF", "formula": "HF", "bonded_neighbours_Å": {"H1": "F2 0.92"}, "bader_charges_e": {"H1": 0.72, "F2": -0.72}}, {"state": "the surface without its Hf atom and 4 F", "formula": "Hf₃₈F₁₅₂", "other_starts_relaxed_by_dft_lie_higher_by_eV": [0.0, 0.03, 0.03, 0.12], "bonded_neighbours_Å": {"F170": "Hf32 2.03, Hf9 2.42", "F75": "Hf35 2.17, Hf11 2.18", "Hf9": "8 F at 1.87 to 2.57", "Hf35": "F174 1.87, F149 2.04, F161 2.04, F155 2.13, F139 2.15, F75 2.17, F152 2.21", "Hf32": "F170 2.03, F152 2.04, F79 2.04, F80 2.07, F73 2.10, F154 2.11, F142 2.14", "F149": "Hf35 2.04, Hf20 2.21", "Hf20": "8 F at 1.90 to 2.27"}, "gap_eV": {"r²SCAN+rVV10": 6.05, "HSE06-D3(BJ)": 7.62}, "dipole_e_Å": 0.03, "positions_Å": "Hf9 4.80 12.93 17.19; Hf20 10.87 8.55 17.15; Hf32 4.08 8.89 16.50; Hf35 7.25 6.85 17.81; F75 7.18 8.93 17.17; F149 9.14 7.55 18.10; F170 4.79 10.53 17.47"}, {"state": "HfF₃(C₂H₅)", "formula": "HfC₂H₅F₃", "bonded_neighbours_Å": {"Hf1": "F4 1.89, F2 1.89, F3 1.89, C5 2.18"}, "bader_charges_e": {"Hf1": 2.6, "F2": -0.71, "F3": -0.71, "F4": -0.71, "C5": -0.47}, "homo_lumo_gap_eV": {"r²SCAN+rVV10": 5.52, "HSE06-D3(BJ)": 6.49}, "positions_Å": "Hf1 8.52 8.82 7.78; F2 6.79 9.38 7.27; F3 9.29 9.89 9.14; F4 9.68 8.53 6.32; C5 8.21 6.88 8.73; C6 7.27 7.04 9.94; H7 7.78 6.18 8.00; H8 9.17 6.46 9.03; H9 6.30 7.45 9.66; H10 7.70 7.71 10.70; H11 7.08 6.08 10.44"}, {"state": "HfF₄", "formula": "HfF₄", "bonded_neighbours_Å": {"Hf1": "F5 1.89, F2 1.89, F4 1.89, F3 1.89"}, "bader_charges_e": {"Hf1": 2.78, "F5": -0.69}}, {"state": "Zn(C₂H₅)₂", "formula": "ZnC₄H₁₀", "bonded_neighbours_Å": {"Zn1": "C2 1.93, C9 1.93"}, "bader_charges_e": {"Zn1": 0.78, "C9": -0.31}}, {"state": "ZnF(C₂H₅)", "formula": "ZnC₂H₅F", "bonded_neighbours_Å": {"Zn1": "F2 1.74, C3 1.90"}, "bader_charges_e": {"Zn1": 0.99, "F2": -0.72, "C3": -0.27}}]}, "run_times": ["r²SCAN+rVV10 relaxation in our DFT code, with the learned potential PET-MAD choosing the steps, 15 runs (190 to 201 atoms): 114 to 1,067 s each on 16 vCPUs (AMD EPYC, Intel Xeon).", "r²SCAN+rVV10 single point in our DFT code, with a search for lower electronic states, 15 runs (190 to 201 atoms): 252 to 966 s each on 16 vCPUs (AMD EPYC, Intel Xeon).", "search for low forms with the learned potential PET-MAD and D3(BJ), 6 runs (190 to 201 atoms): 3,720 to 8,924 s each on 16 vCPUs (AMD EPYC).", "rev-vdW-DF2 single point in our DFT code, with a search for lower electronic states, 4 runs (190 to 201 atoms): 109 to 279 s each on 16 vCPUs (AMD EPYC, Intel Xeon, Intel Xeon 6975P-C).", "RPBE single point in our DFT code, with a search for lower electronic states, 4 runs (190 to 201 atoms): 140 to 234 s each on 16 vCPUs (Intel Xeon).", "HSE06-D3(BJ) single point in our DFT code, with a search for lower electronic states (195 atoms): 31 s on one H200.", "ωB97M-V single point in our DFT code, with a search for lower electronic states (195 atoms): 111 s on one H200.", "r²SCAN+rVV10 single point in our DFT code, with a search for lower electronic states, 4 runs (190 to 201 atoms): 392 to 812 s each on 32 vCPUs (AMD EPYC, Intel Xeon).", "HSE06-D3(BJ) single point in our DFT code, with a search for lower electronic states, 3 runs (190 to 201 atoms): 33 to 42 s each on one H100.", "ωB97M-V single point in our DFT code, with a search for lower electronic states, 3 runs (190 to 201 atoms): 108 to 138 s each on one H100.", "search for a molecule's low forms with the learned potential OrbMol-v2, 6 runs (2 to 15 atoms): 11 to 43 s each on 8 vCPUs (AMD EPYC, Intel Xeon).", "r²SCAN+rVV10 relaxation of a molecule in our DFT code, with the learned potential OrbMol-v2 choosing the steps, 6 runs (2 to 15 atoms): 12 to 30 s each on 16 vCPUs (AMD EPYC).", "r²SCAN+rVV10 single point of a molecule in our DFT code, with a search for lower electronic states, 12 runs (2 to 15 atoms): 27 to 157 s each on 8 vCPUs (AMD EPYC, AMD EPYC 9755, Intel Xeon).", "rev-vdW-DF2 single point of a molecule in our DFT code, with a search for lower electronic states, 6 runs (2 to 15 atoms): 18 to 36 s each on 8 vCPUs (AMD EPYC).", "RPBE single point of a molecule in our DFT code, with a search for lower electronic states, 6 runs (2 to 15 atoms): 9 to 19 s each on 8 vCPUs (AMD EPYC).", "HSE06-D3(BJ) single point of a molecule in our DFT code, with a search for lower electronic states, 2 runs (2 to 8 atoms): 19 to 24 s each on 8 vCPUs (AMD EPYC).", "ωB97M-V single point of a molecule in our DFT code, with a search for lower electronic states, 2 runs (2 to 8 atoms): 65 to 66 s each on 8 vCPUs (AMD EPYC).", "HSE06-D3(BJ) single point of a molecule in our DFT code, with a search for lower electronic states (11 atoms): 9 s on one H100.", "ωB97M-V single point of a molecule in our DFT code, with a search for lower electronic states, 3 runs (9 to 15 atoms): 15 to 28 s each on one H200.", "HSE06-D3(BJ) single point of a molecule in our DFT code, with a search for lower electronic states, 3 runs (5 to 15 atoms): 10 to 13 s each on one H200.", "ωB97M-V single point of a molecule in our DFT code, with a search for lower electronic states (5 atoms): 17 s on one H100.", "r²SCAN+rVV10 single point of the bulk crystal in our DFT code, with a search for lower electronic states (30 atoms): 32 s on 16 vCPUs (AMD EPYC).", "rev-vdW-DF2 single point of the bulk crystal in our DFT code, with a search for lower electronic states (30 atoms): 13 s on 16 vCPUs (AMD EPYC).", "RPBE single point of the bulk crystal in our DFT code, with a search for lower electronic states (30 atoms): 12 s on 16 vCPUs (AMD EPYC).", "HSE06-D3(BJ) single point of the bulk crystal in our DFT code, with a search for lower electronic states (30 atoms): 26 s on one H200.", "ωB97M-V single point of the bulk crystal in our DFT code, with a search for lower electronic states (30 atoms): 43 s on one H200."]}